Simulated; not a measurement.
{"formula": "Ba3Ga2SnO8", "space_group": "P-3m1", "property": "Bader charges", "method": {"name": "r²SCAN, with Bader's analysis of the density", "program": "our DFT code", "known_error": "In our tests on over 100 crystals, our DFT code's and VASP's mean charges of an element differed by 0.01 e in the median, and by about 0.3 e at most, in perchlorates, where our DFT code's match a calculation with all the electrons."}, "notes": ["Sites are numbered by element in the order of the structure's list, and are given only where an element's atoms differ by 0.05 e or more.", "A Bader charge is not an oxidation state: in a salt it's usually smaller, and in an alloy it also counts how the atoms share the space.", "Our own script averages the atoms' charges, and gives any maximum of the density on a bond between two like atoms of a non-metal or metalloid to those atoms.", "The values leave out spin–orbit coupling.", "The remaining notes are on the crystal's structure and ground state.", "The gap in r²SCAN is typically 20 to 30% too narrow, by our tests."], "structure": {"cell": {"a": 5.79, "c": 7.445}, "sites": [["Ba", "1a", 0, 0, 0], ["Ba", "2d", "1/3", "2/3", 0.3334], ["Ga", "2d", "1/3", "2/3", 0.7732], ["Sn", "1b", 0, 0, 0.5], ["O", "2d", "1/3", "2/3", 0.0101], ["O", "6i", 0.1638, 0.8362, 0.6682]], "relaxed_in": "r²SCAN", "starting_structure": "a calculated one from the Alexandria database"}, "values": {"mean_charges_e": {"Ba": 1.59, "Ga": 1.88, "Sn": 2.59, "O": -1.39}, "charges_of_unlike_sites_e": {"Ba1": 1.64, "Ba2": 1.56}, "mean_basin_volumes_Å3": {"Ba": 23.4, "Ga": 8.7, "Sn": 9.6, "O": 14.9}}, "ground_state": {"method": "r²SCAN", "program": "our DFT code", "energy_above_hull_meV_per_atom": 66, "magnetic_order": "none"}, "run_times": {"this_property": ["Our DFT code, r²SCAN single point with Bader charges (14 atoms, 240 k-points): 12 s on 4 vCPUs (AMD EPYC)."]}}